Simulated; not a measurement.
{"guest": "F", "face": "Cu(100)", "about": "F in place of Cu, from the face inwards. That bears on whether it gathers at the face of a growing film of Cu, or is buried in it.", "method": "Plane-wave PAW DFT in VASP 6.6.1, with its usual datasets at 450 eV. rev-vdW-DF2 made the structures, from the proposals of the learned potential PET-MAD. RPBE, BEEF-vdW and r²SCAN+rVV10 are single points on those, with all lengths scaled to each one's own lattice. The face is an ideal one, in a small cell with no other defect, and energies are electronic unless they say otherwise. The slab is Cu63, 10.8 Å thick with its lowest 18 atoms held, in a cell of 0.59 nm² by 24.3 Å. Its k-mesh is 3×3 for structures and 7×7 for energies, which are extrapolated from a Gaussian smearing of 0.2 eV, and have a dipole correction. The slab's runs have no spin, and each state was tested for a magnet from one start in rev-vdW-DF2. Against rev-vdW-DF2's, lengths are +2.0% in RPBE, +1.6% in BEEF-vdW, -1.0% in r²SCAN+rVV10. The guest is counted from HF less ½ H2, in the gas, and the atom that it replaces from solid Cu.", "search": "One Cu atom was replaced in each of 4 of its planes. At each site, PET-MAD relaxed 32 starts up to 1.5 Å off the site, and DFT the lowest one or two that stayed within 2.4 Å of it and left the other atoms on theirs. Any structure in which whole planes of the film had slid was set aside, even if lower, since these values are for the unfaulted film. The guest may be lower between the atoms, on top of the face, or where a neighbour has filled the site, none of which is sought here, and nor is any barrier.", "known_errors": ["Our check against measurements, mostly quoted ones, had only lone atoms in pure metals, with no halogen and only two on a lattice site. It added the interstitials' zero-point energies. For the deepest H's energy against the enthalpy of solution in the bulk, in 14 cases (H), rev-vdW-DF2 was off by a mean 0.11 eV (24% of their mean size), and by 21% in the changes between them, which met our mark. The first figure is 42% in RPBE, 52% in BEEF-vdW and 23% in r²SCAN+rVV10. For the face's state against the deepest, beside the enthalpy of segregation, in 15 cases (C, S, Si and H), rev-vdW-DF2 was off by a mean 0.29 eV (23% of their mean size), and by 56% in the changes between them, which missed our mark. The first figure is 25% in RPBE, 25% in BEEF-vdW and 30% in r²SCAN+rVV10. Those on a lattice site were off by 0.70 eV (50%) and 0.75 eV (79%), against measurements that we had marked beforehand as weak.", "In random samples, the differences between a case's states and tops moved by a mean 0.01 eV (1% of their mean size) and at most 0.10 eV, in 174 cases, with two more k-points each way in rev-vdW-DF2. Lone atoms' formation energies then moved by a mean 0.01 eV (1% of their mean size) and at most 0.14 eV, in 171 cases. The Bader charges' grid wasn't tested.", "Our DFT code, a second code with its own datasets, differed on the energies between states and tops by a mean 0.02 eV (1% of their mean size) and at most 0.14 eV, in 122 cases, and in r²SCAN+rVV10 by a mean 0.02 eV (1% of their mean size) and at most 0.15 eV, in 122 cases. It didn't repeat the formation energies.", "On lattice sites, a larger slab moved those differences in rev-vdW-DF2 by a mean 0.11 eV (13% of their mean size) and at most 0.53 eV, in 18 cases, and the formation energies by a mean 0.09 eV (5% of their mean size) and at most 0.59 eV, in 20 cases.", "Between the atoms, a larger slab moved those differences in rev-vdW-DF2 by a mean 0.08 eV (4% of their mean size) and at most 0.37 eV, in 9 cases, and the formation energies by a mean 0.05 eV (4% of their mean size) and at most 0.20 eV, in 9 cases.", "With three times the starts, on the same potential, 1 of 119 states and 1 of 15 tops were new or over 0.05 eV lower."], "sites": [{"site_under_the_outermost_atoms_Å": 0.0, "the_guest_lies": "beside or over the vacancy, rather than in it", "formation_energy_eV": {"rev-vdW-DF2": -0.08, "RPBE": 0.11, "BEEF-vdW": -0.12, "r²SCAN+rVV10": -0.25, "range": "0.36 eV, 257% of their mean size", "signs": "differ"}, "energy_over_that_at_5.4_Å_eV": {"rev-vdW-DF2": -1.92, "RPBE": -1.99, "BEEF-vdW": -1.83, "r²SCAN+rVV10": -2.13, "range": "0.30 eV, 15% of their mean size", "signs": "agree"}, "in_rev-vdW-DF2": {"move_off_the_site_Å": 2.34, "height_over_the_clean_face's_outermost_atoms_Å": 1.2, "nearest_neighbours_Å": {"Cu": [2.07, 2.11, 2.12]}, "bader_charge_e": -0.7, "largest_move_of_a_film_atom_Å": 0.12, "it_and_its_neighbours_Å": "F 0.00 0.00 1.20; Cu -1.21 1.22 0.04; Cu 1.41 1.07 0.05; Cu -1.07 -1.41 0.05"}}, {"site_under_the_outermost_atoms_Å": 1.8, "the_guest_lies": "in the site", "formation_energy_eV": {"rev-vdW-DF2": 1.81, "RPBE": 2.09, "BEEF-vdW": 1.66, "r²SCAN+rVV10": 1.84, "range": "0.43 eV, 23% of their mean size", "signs": "agree"}, "energy_over_that_at_5.4_Å_eV": {"rev-vdW-DF2": -0.03, "RPBE": -0.01, "BEEF-vdW": -0.04, "r²SCAN+rVV10": -0.04, "range": "0.03 eV, of values near zero", "signs": "too near zero to tell"}, "in_rev-vdW-DF2": {"move_off_the_site_Å": 0.41, "height_over_the_clean_face's_outermost_atoms_Å": -2.16, "nearest_neighbours_Å": {"Cu": [2.32, 2.32, 2.32, 2.32, 2.59, 2.59, 2.59, 2.59]}, "bader_charge_e": -0.73, "largest_move_of_a_film_atom_Å": 0.06, "it_and_its_neighbours_Å": "F 0.00 0.00 -2.16; Cu 1.30 1.30 -3.56; Cu -1.30 1.30 -3.56; Cu -1.30 -1.31 -3.56; Cu 1.31 -1.31 -3.56; Cu 0.00 2.55 -1.70; Cu -2.55 0.00 -1.70; Cu 0.00 -2.55 -1.71; Cu 2.55 0.00 -1.71"}}, {"site_under_the_outermost_atoms_Å": 3.6, "the_guest_lies": "in the site", "formation_energy_eV": {"rev-vdW-DF2": 1.9, "RPBE": 2.16, "BEEF-vdW": 1.76, "r²SCAN+rVV10": 1.94, "range": "0.40 eV, 21% of their mean size", "signs": "agree"}, "energy_over_that_at_5.4_Å_eV": {"rev-vdW-DF2": 0.06, "RPBE": 0.06, "BEEF-vdW": 0.06, "r²SCAN+rVV10": 0.06, "range": "0.00 eV, of values near zero", "signs": "agree"}, "in_rev-vdW-DF2": {"move_off_the_site_Å": 0.35, "height_over_the_clean_face's_outermost_atoms_Å": -3.91, "nearest_neighbours_Å": {"Cu": [2.34, 2.34, 2.35, 2.35, 2.58, 2.58, 2.6, 2.6, 2.84, 2.84, 2.84, 2.84]}, "bader_charge_e": -0.73, "largest_move_of_a_film_atom_Å": 0.04, "it_and_its_neighbours_Å": "F 0.00 0.00 -3.91; Cu -1.30 -1.30 -5.37; Cu 1.31 -1.29 -5.36; Cu -1.30 1.31 -5.36; Cu 1.31 1.31 -5.36; Cu 0.00 -2.55 -3.52; Cu -2.55 0.01 -3.52; Cu 2.57 0.01 -3.52; Cu 0.00 2.57 -3.52; Cu -1.27 -1.27 -1.72; Cu 1.28 -1.27 -1.72; Cu -1.27 1.29 -1.72; Cu 1.28 1.29 -1.72"}}, {"site_under_the_outermost_atoms_Å": 5.4, "the_guest_lies": "in the site", "formation_energy_eV": {"rev-vdW-DF2": 1.84, "RPBE": 2.1, "BEEF-vdW": 1.7, "r²SCAN+rVV10": 1.88, "range": "0.40 eV, 21% of their mean size", "signs": "agree"}, "in_rev-vdW-DF2": {"move_off_the_site_Å": 0.28, "height_over_the_clean_face's_outermost_atoms_Å": -5.63, "nearest_neighbours_Å": {"Cu": [2.35, 2.39, 2.41, 2.45, 2.52, 2.53, 2.61, 2.62, 2.73, 2.77, 2.78, 2.81]}, "bader_charge_e": -0.73, "largest_move_of_a_film_atom_Å": 0.04, "it_and_its_neighbours_Å": "F 0.00 0.00 -5.63; Cu 1.24 1.26 -7.18; Cu 1.24 -1.34 -7.18; Cu -1.36 1.25 -7.18; Cu -1.35 -1.34 -7.17; Cu 2.51 -0.04 -5.34; Cu -0.06 2.51 -5.34; Cu -0.06 -2.59 -5.34; Cu -2.60 -0.04 -5.34; Cu 1.23 1.24 -3.53; Cu 1.23 -1.32 -3.53; Cu -1.33 1.24 -3.53; Cu -1.33 -1.32 -3.53"}}], "doubts": ["Some of these results are doubtful; see the notes after them."], "notes_on_the_results": {"doubts": ["The state at 1.8 Å isn't the lowest that was found. A structure with the guest over 2.4 Å from the site lies 1.33 eV lower, in rev-vdW-DF2 on the structures' mesh, and such structures weren't sought for themselves."]}, "run_times": ["rev-vdW-DF2 single points on a crystal at several volumes in VASP (1 atoms): 406 s on 16 vCPUs (AMD EPYC).", "RPBE single points on a crystal at several volumes in VASP (1 atoms): 24 s on 16 vCPUs (AMD EPYC).", "BEEF-vdW single points on a crystal at several volumes in VASP (1 atoms): 333 s on 16 vCPUs (AMD EPYC).", "r²SCAN+rVV10 single points on a crystal at several volumes in VASP (1 atoms): 81 s on 16 vCPUs (AMD EPYC).", "a search with the learned potential PET-MAD, 5 runs (63 atoms): 52 to 88 s each on 16 vCPUs (AMD EPYC, Intel Xeon).", "rev-vdW-DF2 relaxation of a slab in VASP, with the learned potential PET-MAD choosing the steps, 8 runs (63 atoms): 688 to 1,094 s each on 16 vCPUs (AMD EPYC, Intel Xeon).", "rev-vdW-DF2 single point on a slab in VASP, with Bader's charges by critic2, 5 runs (63 atoms): 910 to 1,649 s each on 16 vCPUs (AMD EPYC, Intel Xeon).", "RPBE, BEEF-vdW and r²SCAN+rVV10 single points on a slab in VASP, 5 runs (63 atoms): 5,183 to 8,879 s each on 16 vCPUs (AMD EPYC, Intel Xeon).", "rev-vdW-DF2 test for spin in VASP, 5 runs (63 atoms): 1,195 to 4,902 s each on 16 vCPUs (AMD EPYC, Intel Xeon).", "rev-vdW-DF2 relaxation of a molecule, and its single points in four functionals, in VASP, 2 runs (2 atoms): 132 to 278 s each on 16 vCPUs (AMD EPYC, Intel Xeon)."]}